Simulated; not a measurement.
{"formula": "Rh3In", "space_group": "I4/mmm", "property": "electric field gradients and quadrupole couplings", "method": {"name": "r²SCAN", "program": "dft", "known_error": "In our tests on 74 crystals, 83 quadrupole couplings of various elements lay typically 10% from the measured ones, and within 25% four times in five, though small ones can be far off."}, "notes": ["The gradients are for atoms at rest. Vzz is the tensor's principal value of largest size. A coupling is the size of eQVzz/h, for the isotope's tabulated quadrupole moment Q (Stone, IAEA, INDC(NDS)-0833, 2021). A site's number counts its element's sites in the structure's order.", "Spin–orbit coupling is left out, which can move the gradients at and beside In. In our tests it moved some heavy elements' by next to nothing, and Bi's in Bi₂Se₃ by over half."], "caution": "Some of these results are doubtful; see the notes after them.", "structure": {"cell": {"a": 3.956, "c": 7.7}, "sites": [["Rh", "2a", 0, 0, 0], ["Rh", "4d", 0, 0.5, 0.25], ["In", "2b", 0, 0, 0.5]], "relaxed_in": "r²SCAN", "starting_structure": "a calculated one from the Alexandria database"}, "values": {"sites": {"Rh1": {"Vzz_1e21_V_per_m2": -0.59, "asymmetry": 0.0}, "Rh2": {"Vzz_1e21_V_per_m2": 1.24, "asymmetry": 0.0}, "In": {"Vzz_1e21_V_per_m2": -1.09, "asymmetry": 0.0, "Vzz_axis": "along c", "isotope": "115In", "quadrupole_coupling_size_MHz": 20.3, "highest_NQR_line_MHz": 3.39}}}, "ground_state": {"method": "r²SCAN", "program": "dft", "energy_above_hull_meV_per_atom": 44, "magnetic_order": "none"}, "notes_on_the_results": {"notes": ["By Löwdin's projections, In's p orbital along the axis of Vzz holds 0.78 electrons, and the two across it 0.73 each on average. These counts move charge from anions to cations, so they compare only between sites with like neighbours, and to about 0.03 electron. In our tests an imbalance of under 0.2 electron followed the gradient poorly.", "At Rh1 and Rh2, a coarser mesh of k-points may change the gradient by up to a quarter, or by 0.04 × 10²¹ V/m² where it is small.", "The remaining notes are on the crystal's structure and ground state.", "Learned potentials relaxed some other structures of this formula and put them higher, and DFT didn't calculate them, so one may still be lower."]}, "run_times": {"this_property": ["r²SCAN single point with electric field gradients (4 atoms, 16,000 k-points): 17 s on 16 vCPUs (AMD EPYC).", "r²SCAN single point with electric field gradients (4 atoms, 6,615 k-points): 28 s on 4 vCPUs (AMD EPYC).", "r²SCAN single point (4 atoms, 3,456 k-points): 18 s on 4 vCPUs (AMD EPYC).", "Together these used 7.6 vCPU-minutes."]}}